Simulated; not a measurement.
{"formula": "SnGeO4", "space_group": "Cmmm", "property": "point defect", "of": {"defect": "Cl on O's site", "site": ["O", "4i", 0, 0.3166, 0]}, "method": {"name": "r²SCAN supercell at one k-point, searched from several starting structures in PBEsol, relaxed in VASP, given its energies by single points in our DFT code, corrected for its size, and set against HSE06's band edges", "program": "VASP 6.6.1 for the supercells' structures, with our DFT code for their energies, our DFT code for the band edges and the permittivity, and pydefect 0.10.1 for the correction", "known_error": "Twenty donors' levels were 0.15 eV from measured ones on average, but the seven deeper than 0.1 eV were 0.4 off and the worst 1.4; formation energies were 0.5 eV off for Schottky and Frenkel pairs, nearly all in halides, and a like calculation of neutral oxygen vacancies was 0.8 eV off. All those tests but the oxygen vacancies' had VASP's energies for the supercells, and not our DFT code's. The cells weren't relaxed again in our DFT code, which would usually change the energies only slightly."}, "notes": ["Charges from +1 to −1 were calculated, in a supercell of 78 atoms whose images lie 9.7 Å apart. There, at one mean-value k-point, away from Γ, VASP relaxed nine defect structures with PBEsol, and then, with r²SCAN, the best at each charge that the defect held. A relaxation stops, often at its first step in the second functional, once it is predicted to gain under 4 meV more in the first or 8 meV in the second, and that gain is counted. One that runs out of steps may have up to 50 meV left. The size correction (after Kumagai and Oba) uses a static permittivity of 11.7 to 13.8 by axis. Of two sites it is on the one that is lowest at a charge of +1, by 1.01 eV in PBEsol. Its other charges were started only there, and on another site its levels may differ.", "The remaining notes are on the crystal's structure and ground state.", "The gap of an oxide of Zn, Cd, In or tetravalent Sn in r²SCAN is often half the real one."], "caution": "Some of these results are doubtful; see the notes after them.", "structure": {"cell": {"a": 6.428, "b": 6.545, "c": 3.043}, "sites": [["Sn", "2a", 0, 0, 0], ["Ge", "2c", 0.5, 0, 0.5], ["O", "4h", 0.2084, 0, 0.5], ["O", "4i", 0, 0.3166, 0]], "relaxed_in": "r²SCAN", "starting_structure": "a calculated one from the Open Quantum Materials Database"}, "values": {"host_band_gap_eV": 2.97, "stable_charges": [1, 0], "further_charges_may_be_stable": true, "transition_levels": [{"charges": "+1/0", "above_valence_band_eV": 2.95, "below_conduction_band_eV": 0.02, "kind": "shallow donor"}], "formation_energy_with_fermi_level_at_valence_band_top_eV": {"+1": -0.17, "0": 2.78}, "formation_energy_with_fermi_level_in_mid_gap_eV": 1.32, "growth_for_these_energies": {"favours_the_defect": "most", "chemical_potentials_from_elements_at_0_K_eV": {"Cl": -1.2, "O": -2.29}, "in_equilibrium_with": ["the phases into which the crystal would decompose, in its place", "solid GeO₂ from the Materials Project", "solid SnCl₂ from the Materials Project"]}}, "ground_state": {"method": "r²SCAN", "program": "our DFT code", "energy_above_hull_meV_per_atom": 51, "magnetic_order": "none"}, "notes_on_the_results": {"notes": ["Aligned by the mean electrostatic potential, HSE06's valence-band top lies 0.91 eV below r²SCAN's, and its conduction-band bottom 0.23 eV above r²SCAN's, whose gap is 1.82 eV with the supercell's settings. These values leave out spin–orbit coupling, which hardly changes the ground state's gap. Unless it is said below, a deep level stays put while those edges move, so its depth changes by that edge's shift.", "The formation energies and levels are from single points in our DFT code with r²SCAN, at the same k-point, on the structures that VASP relaxed: the perfect cell's and the defect's at a charge of +1. The elements' energies are our DFT code's too, as the chemical potentials are. The structures, the spins, the orbitals that decide which states count and the band masses are VASP's. So are r²SCAN's own gap and band edges above.", "The level (+1/0) is shallow: no deeper state of its electron was found by a search that began in PBEsol, and a hydrogen-like model with a calculated band mass of 0.23 free-electron masses binds it by roughly 0.02 eV.", "At a charge of +1, it has 2 Ge at 2.29 Å, 1 Sn at 2.32 Å and 2 O at 2.55 to 2.79 Å, where O had 2 Ge at 1.94 Å, 1 Sn at 2.07 Å and 2 O at 2.40 to 2.70 Å.", "These energies put the crystal 51 meV per atom above its competing phases of other formulas, so it is taken as level with them, which narrows the chemical potentials' range or fixes them.", "At a charge of −1 the extra electrons spread widely from each of the search's usual starting structures that settled in PBEsol, whose conduction band lies too low. So four distorted starting structures were relaxed again at a k-point where that band lies 1.05 eV higher. None gave a settled structure with those electrons localised in the gap. A DX centre isn't ruled out.", "Cl₂ and O₂ are taken as no richer than at 1000 K and 1 bar, and all else is at 0 K. With the Fermi level less than 0.17 eV above the valence-band top its energy is below zero, so it would form until it had pushed the Fermi level back. No growth is in equilibrium with so unstable a crystal. Its own atoms' chemical potentials are on average 0.05 eV higher than those that are used, and one element's may be several times that, which would shift the formation energies, but not the levels.", "Only the nearest neighbours are listed, so longer bonds may be left out. HSE06 often makes so wide a gap too narrow, by a few tenths of an eV or, in the widest, by over 2 eV, so levels may lie further from one edge or both than is given, and one just inside the true gap may be missed. The edges' error also passes into the formation energies of charged states, and of those with a shallow or localised carrier."]}, "run_times": {"this_property": ["Our DFT code, r²SCAN single point, 3 runs: from 4 s (6 atoms, 128 k-points) to 32 s (78 atoms, 1 k-point, charged cell) on 4 vCPUs (Intel Xeon), summing to 58 s.", "Our DFT code, HSE06 single point (6 atoms, 128 k-points): 8 s on 16 vCPUs (Intel Xeon).", "Our DFT code, r²SCAN single point with band energies (6 atoms, 432 k-points, bands at 4 k-points): 6 s on 4 vCPUs (Intel Xeon 6975P-C).", "Our DFT code, r²SCAN DFPT Γ-point phonons, permittivity and Born charges with their ground state (6 atoms, 216 k-points, further k-points of its own for the field's response): 48 s on 4 vCPUs (Intel Xeon 6975P-C).", "pydefect, finite-size charge corrections, 9 runs: 1 to 3 s each on 4 vCPUs, summing to 20 s.", "Its runs, timed or not, include those on the perfect crystal, and any on an element, but not those behind its hull of competing phases."]}}